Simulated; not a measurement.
{"material": "Ge/Zn₀.₈₁₂₅Cd₀.₁₈₇₅S on ZnS₀.₇₅Te₀.₂₅(110)", "family": "junctions between semiconductors of different families", "design": {"substrate": "ZnS0.75Te0.25", "face": "110", "first": "Ge", "second": "Zn0.8125Cd0.1875S"}, "junction": "Ge/Zn₀.₈₁₂₅Cd₀.₁₈₇₅S on ZnS₀.₇₅Te₀.₂₅(110)", "substrate": "ZnS0.75Te0.25", "face": "110", "method": "VASP. Each layer is strained to the substrate's lattice and relaxed in r²SCAN+rVV10. Its band edges are HSE06's, plus the shift that spin–orbit coupling gives the valence edge in r²SCAN. A superlattice of the two, relaxed in r²SCAN, lines them up. An alloy's conduction edge is the centre of its lowest unfolded valley. Its valence edge comes from the centre of its cell's three top levels, split again by the standard three-band formula, with its parents' calculated splitting under this strain and the cell's own strength of spin–orbit coupling.", "check_against_measurements": {"summary": "Against 14 measured junctions between families, the barrier for holes missed by 0.38 eV on average and by up to 0.75. Ten have germanium or its tin alloy as one side, six of them from one laboratory, and all ten steps came out too large in size. Only two join a III–V to a II–VI, and both came out about 0.2 eV too small. The other two, with silicon and copper chloride, came out 0.6 eV too small, and silicon-rich layers were left out of these rules after that was seen. Ten were measured on (001), where the offset depends on the interface's make-up, and all were calculated on (110). Barriers for electrons missed by 0.34 on average, their changes were no better than predicting none, and the gaps weren't scored.", "properties": {"barrier for holes": {"bar": "missed, with values 0.38 eV off on average against a bar of 0.34, though its error in a change is 0.17 where predicting no change has 0.49", "least_change_taken_as_resolved": "0.65 eV"}}, "failed": {"barrier for electrons": "an error in a change of 0.34 eV, against a bar of 0.17 and 0.33 for predicting no change"}}, "limits": "The atoms are at rest and the interfaces abrupt. Each layer is taken as coherent and uniform, whether or not it could be grown so. This method's gaps are mostly too small, by up to about 0.3 eV in cubic III–V compounds, 0.5 in cubic II–VI ones and 0.9 in ZnO, so it can close a narrow gap that is really open. Real interfaces between families mix and dope each other, which is left out. Against the centre of the top levels in cells of 256 atoms, in r²SCAN without spin–orbit coupling, an alloy's valence edge was mostly within 0.04 eV, but up to 0.12 too low in alloys of very unlike anions, whose highest, partly localised level lay up to 0.18 above it. The small cell also mixes the valleys, so the conduction edge can lie 0.3 eV above the cell's lowest level, and is then uncertain by about 0.1.", "definition": "A barrier is the step in energy that a carrier meets in passing from the first layer into the second, as the mean of the superlattice's two interfaces. For electrons it is the second layer's conduction edge less the first's, and for holes the first layer's valence edge less the second's.", "barriers_eV": {"HSE06": {"electrons": 0.067, "holes": 2.142}, "HSE06 with spin–orbit coupling": {"electrons": 0.067, "holes": 2.224}}, "alignment_as_calculated": "of type I, with both carriers in the first layer, though its smaller barrier is near enough to zero for the method's error to change the type", "first_layer": {"material": "Ge", "cell": "four atoms", "unstrained_a_by_Vegards_law_A": 5.65, "mean_strain_in_plane_percent": -1.77, "strain_along_growth_axis_percent": 0.88, "mean_tensile_stress_in_plane_GPa": -3.3, "mean_bond_lengths_A": {"Ge–Ge": 2.425}, "band_gap_eV": {"HSE06": 0.653, "HSE06 with spin–orbit coupling": 0.567}, "HSE06_valleys_above_conduction_edge_eV": {"L": [0.33, 0.33, -0.0, -0.0], "Δ": [0.31, 0.31, 0.12], "X": [0.51, 0.51, 0.17], "Γ": [0.39]}, "r2SCAN_splitting_of_top_two_valence_bands_eV": 0.115, "structure_before_relaxing": {"cell_A": [[3.924, 0.0, 0.0], [0.0, 5.55, 0.0], [0.0, 0.0, 4.038]], "symbols": ["Ge", "Ge", "Ge", "Ge"], "positions_A": [[0.0, 0.0, 1.01], [0.0, 1.388, 3.029], [1.962, 2.775, 3.029], [1.962, 4.162, 1.01]]}, "structure_after_relaxing": {"cell_A": [[3.924, 0.0, 0.0], [0.0, 5.55, 0.0], [0.0, 0.0, 4.03]], "symbols": ["Ge", "Ge", "Ge", "Ge"], "positions_A": [[0.0, 0.01, 1.008], [0.0, 1.377, 3.023], [1.962, 2.785, 3.023], [1.962, 4.152, 1.008]]}}, "second_layer": {"material": "Zn0.8125Cd0.1875S", "cell": "one special quasirandom structure of 32 atoms", "unstrained_a_by_Vegards_law_A": 5.463, "mean_strain_in_plane_percent": 1.59, "strain_along_growth_axis_percent": -1.31, "mean_tensile_stress_in_plane_GPa": 2.2, "mean_bond_lengths_A": {"Cd–S": 2.517, "Zn–S": 2.352}, "band_gap_eV": {"HSE06": 2.863, "HSE06 with spin–orbit coupling": 2.859}, "HSE06_valleys_above_conduction_edge_eV": {"Γ": [0.0], "L": [1.31, 1.31, 1.51, 1.51], "X": [1.41, 1.4, 1.36], "Δ": [1.54, 1.53, 1.48]}, "splitting_of_top_two_valence_bands_from_its_parents_under_this_strain_eV": 0.13, "small_cells_own_highest_level_above_the_valence_edge_eV": 0.005, "structure_before_relaxing": {"cell_A": [[7.849, 0.0, 0.0], [0.0, 11.1, 0.0], [0.0, 0.0, 7.653]], "symbols": ["Zn", "S", "Zn", "S", "Zn", "S", "Zn", "S", "Zn", "S", "Zn", "S", "Zn", "S", "Zn", "S", "Zn", "S", "Zn", "S", "Cd", "S", "Cd", "S", "Zn", "S", "Zn", "S", "Cd", "S", "Zn", "S"], "positions_A": [[0.0, 0.0, 0.957], [0.0, 1.388, 2.87], [1.962, 2.775, 2.87], [1.962, 4.162, 0.957], [0.0, 0.0, 4.783], [0.0, 1.388, 6.696], [1.962, 2.775, 6.696], [1.962, 4.162, 4.783], [0.0, 5.55, 0.957], [0.0, 6.938, 2.87], [1.962, 8.325, 2.87], [1.962, 9.712, 0.957], [0.0, 5.55, 4.783], [0.0, 6.938, 6.696], [1.962, 8.325, 6.696], [1.962, 9.712, 4.783], [3.924, 0.0, 0.957], [3.924, 1.388, 2.87], [5.887, 2.775, 2.87], [5.887, 4.162, 0.957], [3.924, 0.0, 4.783], [3.924, 1.388, 6.696], [5.887, 2.775, 6.696], [5.887, 4.162, 4.783], [3.924, 5.55, 0.957], [3.924, 6.938, 2.87], [5.887, 8.325, 2.87], [5.887, 9.712, 0.957], [3.924, 5.55, 4.783], [3.924, 6.938, 6.696], [5.887, 8.325, 6.696], [5.887, 9.712, 4.783]]}, "structure_after_relaxing": {"cell_A": [[7.849, 0.0, 0.0], [0.0, 11.1, 0.0], [0.0, 0.0, 7.625]], "symbols": ["Zn", "S", "Zn", "S", "Zn", "S", "Zn", "S", "Zn", "S", "Zn", "S", "Zn", "S", "Zn", "S", "Zn", "S", "Zn", "S", "Cd", "S", "Cd", "S", "Zn", "S", "Zn", "S", "Cd", "S", "Zn", "S"], "positions_A": [[0.015, -0.045, 0.972], [-0.002, 1.376, 2.84], [1.925, 2.763, 2.819], [1.948, 4.21, 0.953], [0.019, -0.044, 4.734], [0.109, 1.267, 6.674], [1.913, 2.761, 6.715], [1.841, 4.074, 4.77], [0.013, 5.569, 0.964], [0.018, 6.952, 2.845], [1.932, 8.304, 2.827], [1.954, 9.726, 0.975], [0.022, 5.573, 4.749], [0.005, 6.931, 6.683], [1.925, 8.313, 6.719], [1.849, 9.597, 4.76], [3.907, -0.031, 0.981], [3.932, 1.508, 2.756], [5.929, 2.773, 2.81], [5.884, 4.312, 1.048], [3.916, -0.066, 4.73], [3.802, 1.394, 6.772], [5.92, 2.74, 6.71], [6.006, 4.18, 4.66], [3.899, 5.585, 0.972], [3.922, 7.077, 2.766], [5.932, 8.312, 2.819], [5.895, 9.752, 0.957], [3.895, 5.544, 4.762], [3.923, 7.06, 6.776], [5.928, 8.311, 6.714], [6.007, 9.621, 4.763]]}}, "superlattice_before_relaxing": {"cell_A": [[7.849, 0.0, 0.0], [0.0, 11.1, 0.0], [0.0, 0.0, 31.37]], "symbols": ["Ge", "Ge", "Ge", "Ge", "Ge", "Ge", "Ge", "Ge", "Ge", "Ge", "Ge", "Ge", "Ge", "Ge", "Ge", "Ge", "Ge", "Ge", "Ge", "Ge", "Ge", "Ge", "Ge", "Ge", "Ge", "Ge", "Ge", "Ge", "Ge", "Ge", "Ge", "Ge", "Ge", "Ge", "Ge", "Ge", "Ge", "Ge", "Ge", "Ge", "Ge", "Ge", "Ge", "Ge", "Ge", "Ge", "Ge", "Ge", "Ge", "Ge", "Ge", "Ge", "Ge", "Ge", "Ge", "Ge", "Ge", "Ge", "Ge", "Ge", "Ge", "Ge", "Ge", "Ge", "Zn", "S", "Zn", "S", "Zn", "S", "Zn", "S", "Zn", "S", "Zn", "S", "Zn", "S", "Zn", "S", "Zn", "S", "Zn", "S", "Cd", "S", "Cd", "S", "Zn", "S", "Zn", "S", "Cd", "S", "Zn", "S", "Zn", "S", "Zn", "S", "Zn", "S", "Zn", "S", "Zn", "S", "Zn", "S", "Zn", "S", "Zn", "S", "Zn", "S", "Zn", "S", "Cd", "S", "Cd", "S", "Zn", "S", "Zn", "S", "Cd", "S", "Zn", "S"], "positions_A": [[0.0, 0.01, 1.008], [0.0, 1.377, 3.023], [1.962, 2.785, 3.023], [1.962, 4.152, 1.008], [0.0, 0.01, 5.038], [0.0, 1.377, 7.053], [1.962, 2.785, 7.053], [1.962, 4.152, 5.038], [0.0, 0.01, 9.068], [0.0, 1.377, 11.083], [1.962, 2.785, 11.083], [1.962, 4.152, 9.068], [0.0, 0.01, 13.098], [0.0, 1.377, 15.113], [1.962, 2.785, 15.113], [1.962, 4.152, 13.098], [0.0, 5.56, 1.008], [0.0, 6.927, 3.023], [1.962, 8.335, 3.023], [1.962, 9.702, 1.008], [0.0, 5.56, 5.038], [0.0, 6.927, 7.053], [1.962, 8.335, 7.053], [1.962, 9.702, 5.038], [0.0, 5.56, 9.068], [0.0, 6.927, 11.083], [1.962, 8.335, 11.083], [1.962, 9.702, 9.068], [0.0, 5.56, 13.098], [0.0, 6.927, 15.113], [1.962, 8.335, 15.113], [1.962, 9.702, 13.098], [3.924, 0.01, 1.008], [3.924, 1.377, 3.023], [5.887, 2.785, 3.023], [5.887, 4.152, 1.008], [3.924, 0.01, 5.038], [3.924, 1.377, 7.053], [5.887, 2.785, 7.053], [5.887, 4.152, 5.038], [3.924, 0.01, 9.068], [3.924, 1.377, 11.083], [5.887, 2.785, 11.083], [5.887, 4.152, 9.068], [3.924, 0.01, 13.098], [3.924, 1.377, 15.113], [5.887, 2.785, 15.113], [5.887, 4.152, 13.098], [3.924, 5.56, 1.008], [3.924, 6.927, 3.023], [5.887, 8.335, 3.023], [5.887, 9.702, 1.008], [3.924, 5.56, 5.038], [3.924, 6.927, 7.053], [5.887, 8.335, 7.053], [5.887, 9.702, 5.038], [3.924, 5.56, 9.068], [3.924, 6.927, 11.083], [5.887, 8.335, 11.083], [5.887, 9.702, 9.068], [3.924, 5.56, 13.098], [3.924, 6.927, 15.113], [5.887, 8.335, 15.113], [5.887, 9.702, 13.098], [0.015, 11.055, 17.093], [7.847, 1.376, 18.961], [1.925, 2.763, 18.94], [1.948, 4.21, 17.074], [0.019, 11.056, 20.855], [0.109, 1.267, 22.795], [1.913, 2.761, 22.836], [1.841, 4.074, 20.891], [0.013, 5.569, 17.085], [0.018, 6.952, 18.966], [1.932, 8.304, 18.948], [1.954, 9.726, 17.096], [0.022, 5.573, 20.87], [0.005, 6.931, 22.804], [1.925, 8.313, 22.84], [1.849, 9.597, 20.881], [3.907, 11.069, 17.102], [3.932, 1.508, 18.877], [5.929, 2.773, 18.931], [5.884, 4.312, 17.169], [3.916, 11.034, 20.851], [3.802, 1.394, 22.893], [5.92, 2.74, 22.831], [6.006, 4.18, 20.781], [3.899, 5.585, 17.093], [3.922, 7.077, 18.887], [5.932, 8.312, 18.94], [5.895, 9.752, 17.078], [3.895, 5.544, 20.883], [3.923, 7.06, 22.897], [5.928, 8.311, 22.835], [6.007, 9.621, 20.885], [0.015, 11.055, 24.718], [7.847, 1.376, 26.586], [1.925, 2.763, 26.564], [1.948, 4.21, 24.698], [0.019, 11.056, 28.479], [0.109, 1.267, 30.419], [1.913, 2.761, 30.46], [1.841, 4.074, 28.515], [0.013, 5.569, 24.71], [0.018, 6.952, 26.591], [1.932, 8.304, 26.573], [1.954, 9.726, 24.72], [0.022, 5.573, 28.495], [0.005, 6.931, 30.428], [1.925, 8.313, 30.464], [1.849, 9.597, 28.506], [3.907, 11.069, 24.726], [3.932, 1.508, 26.501], [5.929, 2.773, 26.555], [5.884, 4.312, 24.793], [3.916, 11.034, 28.475], [3.802, 1.394, 30.518], [5.92, 2.74, 30.455], [6.006, 4.18, 28.405], [3.899, 5.585, 24.718], [3.922, 7.077, 26.512], [5.932, 8.312, 26.565], [5.895, 9.752, 24.702], [3.895, 5.544, 28.507], [3.923, 7.06, 30.522], [5.928, 8.311, 30.459], [6.007, 9.621, 28.509]]}, "superlattice_after_relaxing": {"cell_A": [[7.849, 0.0, 0.0], [0.0, 11.1, 0.0], [0.0, 0.0, 31.37]], "symbols": ["Ge", "Ge", "Ge", "Ge", "Ge", "Ge", "Ge", "Ge", "Ge", "Ge", "Ge", "Ge", "Ge", "Ge", "Ge", "Ge", "Ge", "Ge", "Ge", "Ge", "Ge", "Ge", "Ge", "Ge", "Ge", "Ge", "Ge", "Ge", "Ge", "Ge", "Ge", "Ge", "Ge", "Ge", "Ge", "Ge", "Ge", "Ge", "Ge", "Ge", "Ge", "Ge", "Ge", "Ge", "Ge", "Ge", "Ge", "Ge", "Ge", "Ge", "Ge", "Ge", "Ge", "Ge", "Ge", "Ge", "Ge", "Ge", "Ge", "Ge", "Ge", "Ge", "Ge", "Ge", "Zn", "S", "Zn", "S", "Zn", "S", "Zn", "S", "Zn", "S", "Zn", "S", "Zn", "S", "Zn", "S", "Zn", "S", "Zn", "S", "Cd", "S", "Cd", "S", "Zn", "S", "Zn", "S", "Cd", "S", "Zn", "S", "Zn", "S", "Zn", "S", "Zn", "S", "Zn", "S", "Zn", "S", "Zn", "S", "Zn", "S", "Zn", "S", "Zn", "S", "Zn", "S", "Cd", "S", "Cd", "S", "Zn", "S", "Zn", "S", "Cd", "S", "Zn", "S"], "positions_A": [[0.014, 0.057, 1.093], [0.0, 1.603, 3.002], [1.966, 3.012, 3.04], [1.951, 4.227, 0.932], [-0.006, 0.225, 5.028], [-0.002, 1.583, 7.054], [1.96, 2.99, 7.088], [1.961, 4.351, 5.07], [0.002, 0.214, 9.067], [0.002, 1.577, 11.08], [1.963, 2.987, 11.122], [1.962, 4.359, 9.103], [0.005, 0.232, 13.103], [0.003, 1.45, 15.203], [1.968, 2.86, 15.074], [1.966, 4.37, 13.14], [0.02, 5.671, 1.105], [0.003, 7.165, 3.039], [1.962, 8.563, 3.098], [1.951, 9.729, 0.98], [-0.006, 5.754, 5.035], [-0.0, 7.131, 7.05], [1.96, 8.542, 7.094], [1.96, 9.926, 5.096], [0.002, 5.768, 9.068], [0.003, 7.129, 11.081], [1.963, 8.536, 11.124], [1.962, 9.905, 9.109], [0.004, 5.786, 13.103], [0.004, 7.0, 15.206], [1.967, 8.412, 15.07], [1.966, 9.918, 13.137], [3.901, 0.052, 1.109], [3.919, 1.583, 3.022], [5.878, 3.006, 3.08], [5.881, 4.322, 1.052], [3.927, 0.223, 5.048], [3.925, 1.587, 7.063], [5.888, 2.989, 7.112], [5.884, 4.343, 5.102], [3.925, 0.212, 9.067], [3.927, 1.58, 11.072], [5.89, 2.988, 11.123], [5.889, 4.363, 9.114], [3.926, 0.232, 13.086], [3.93, 1.443, 15.182], [5.89, 2.86, 15.052], [5.89, 4.372, 13.131], [3.89, 5.676, 1.119], [3.913, 7.151, 3.059], [5.878, 8.562, 3.045], [5.889, 9.772, 0.935], [3.926, 5.755, 5.054], [3.924, 7.136, 7.058], [5.888, 8.542, 7.084], [5.884, 9.908, 5.069], [3.925, 5.767, 9.067], [3.926, 7.132, 11.073], [5.89, 8.538, 11.122], [5.889, 9.907, 9.103], [3.927, 5.785, 13.086], [3.927, 6.991, 15.186], [5.888, 8.411, 15.075], [5.89, 9.919, 13.14], [0.001, 11.014, 17.04], [7.851, 1.18, 19.023], [1.919, 2.555, 18.951], [1.958, 4.063, 17.115], [0.022, 10.847, 20.881], [0.108, 1.075, 22.799], [1.914, 2.569, 22.808], [1.839, 3.893, 20.878], [0.003, 5.454, 17.034], [0.014, 6.75, 18.99], [1.929, 8.103, 18.911], [1.96, 9.63, 17.098], [0.018, 5.38, 20.884], [0.001, 6.736, 22.806], [1.925, 8.115, 22.804], [1.851, 9.393, 20.847], [3.928, 11.019, 17.023], [3.928, 1.329, 18.909], [5.935, 2.554, 18.89], [5.896, 4.065, 17.072], [3.913, 10.831, 20.855], [3.801, 1.201, 22.885], [5.916, 2.548, 22.761], [6.0, 3.999, 20.711], [3.928, 5.456, 17.018], [3.929, 6.888, 18.881], [5.937, 8.105, 18.937], [5.896, 9.623, 17.109], [3.891, 5.36, 20.877], [3.922, 6.865, 22.891], [5.924, 8.116, 22.806], [6.005, 9.427, 20.867], [0.013, 10.85, 24.709], [7.848, 1.175, 26.572], [1.926, 2.562, 26.513], [1.95, 4.014, 24.662], [0.018, 10.835, 28.452], [0.107, 1.133, 30.369], [1.904, 2.685, 30.459], [1.846, 3.883, 28.438], [0.01, 5.36, 24.701], [0.016, 6.753, 26.574], [1.933, 8.103, 26.522], [1.953, 9.526, 24.679], [0.017, 5.348, 28.462], [-0.001, 6.785, 30.384], [1.908, 8.236, 30.473], [1.854, 9.404, 28.439], [3.905, 10.869, 24.71], [3.929, 1.3, 26.492], [5.925, 2.567, 26.501], [5.881, 4.104, 24.738], [3.919, 10.832, 28.475], [3.808, 1.271, 30.491], [5.937, 2.69, 30.501], [6.003, 3.976, 28.332], [3.901, 5.389, 24.707], [3.922, 6.871, 26.508], [5.929, 8.109, 26.513], [5.891, 9.555, 24.665], [3.902, 5.335, 28.512], [3.924, 6.928, 30.504], [5.941, 8.239, 30.461], [6.005, 9.426, 28.434]]}, "run_times": ["r²SCAN+rVV10 relaxation of a strained layer in VASP, 2 runs (4 to 32 atoms): 131 to 1,608 s each on 16 vCPUs (AMD EPYC).", "r²SCAN and HSE06 levels of a strained layer in VASP, 2 runs (4 to 32 atoms): 464 to 1,647 s each on 16 vCPUs (AMD EPYC).", "r²SCAN levels of a strained layer, without and with spin–orbit coupling, in VASP, 2 runs (4 to 32 atoms): 44 to 672 s each on 16 vCPUs (AMD EPYC).", "r²SCAN relaxation of the superlattice in VASP (128 atoms): 5,360 s on 60 vCPUs (AMD EPYC)."]}